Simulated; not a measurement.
{"formula": "La8CoRhAu2", "space_group": "P2/m", "property": "relaxed structure and formation energy", "method": {"name": "r²SCAN", "program": "our DFT code", "known_error": "On alloys and other crystals with few anions or none in our tests, it missed measured formation enthalpies by 0.05 eV per atom and volumes by 1.5% on average. Its competing phases and elements may have used any of our builds. Put on one zero, their energies agreed within 0.13 meV per atom in nine of ten, but about one magnetic run in fifty ended in another state."}, "notes": ["A learned potential took the relaxation's first steps, and DFT finished it. No distortion of lower symmetry was looked for, except any that an order of spins or orbitals brings, so the crystal may be unstable against one.", "The values with spin–orbit coupling rest on a further run, with no atom moved. All the others leave it out. In our tests on six compounds, our DFT code and VASP differed by 0.01 eV per atom on average in the coupling's effect on the formation energy.", "The hull is built from a list of measured and predicted phases of these elements, in the same method. Most of those were relaxed by a learned potential and then loosely by DFT, which in a few left the potential's cell as it was.", "In our tests the cohesive energies of 22 transition metals missed by 0.4 eV per atom on average, and a compound carries its elements' errors in proportion.", "The states at the Fermi level are averaged over about 0.1 eV.", "A label such as La1 counts that element's sites, in the structure's order.", "The formation energy is relative to double hcp La, ferromagnetic fcc Co (lower in r²SCAN than its usual form), fcc Rh and fcc Au.", "Our list of phases has no other structure of this formula, so none was compared.", "r²SCAN puts the magnetic metals Cr, Fe and Co too low in energy beside many of their compounds, so one that has been made can seem unstable, most of all where that element is among its competing phases. In our tests, the formation energies of CoSb, Co₂P, Zr₂Co, HfCo₂, FeGe, FeSi and Cr₃Si lay about 0.1 to 0.2 eV per atom above measured ones, but those of Pt's alloys with Cr or Fe (CrPt₃, FePt, FePt₃ and Fe₃Pt) lay about as far below."], "caution": "Some of these results are doubtful; see the notes after them.", "structure": {"cell": {"a": 5.576, "b": 9.692, "c": 7.796, "beta": 115.92}, "sites": [["La", "2m", 0.2005, 0, 0.7733], ["La", "2n", 0.2241, 0.5, 0.7609], ["La", "4o", 0.2932, 0.2458, 0.2272], ["Co", "1a", 0, 0, 0], ["Rh", "1b", 0, 0.5, 0], ["Au", "2k", 0, 0.2494, 0.5]], "relaxed_in": "r²SCAN", "before_relaxation": {"source": "a calculated one from the Alexandria database", "space_group": "P2/m", "cell": {"a": 6.451, "b": 8.556, "c": 7.783, "beta": 112.61}, "sites": [["La", "2m", 0.2418, 0, 0.7893], ["La", "2n", 0.254, 0.5, 0.7764], ["La", "4o", 0.2579, 0.2435, 0.2316], ["Co", "1a", 0, 0, 0], ["Rh", "1b", 0, 0.5, 0], ["Au", "2k", 0, 0.2487, 0.5]]}}, "values": {"formation_energy_eV_per_atom": -0.401, "energy_above_hull_meV_per_atom": 89, "cohesive_energy_eV_per_atom": 4.44, "band_gap_eV": 0.0, "states_at_fermi_level_per_eV_per_atom": 1.09, "unenhanced_sommerfeld_coefficient_mJ_per_K2_per_mol_of_atoms": 2.56, "density_g_per_cm3": 7.31, "volume_Å3_per_atom": 31.58, "magnetic_order": "none", "formation_energy_with_spin_orbit_eV_per_atom": -0.415, "band_gap_with_spin_orbit_eV": 0.0, "states_at_fermi_level_with_spin_orbit_per_eV_per_atom": 1.06, "dimensions_of_bonding": 3, "is_polar": false, "nearest_neighbours_Å": {"La–Co": 2.47, "La–Rh": 2.66, "La–Au": 3.06}, "neighbours": {"La1": "1 Co at 2.47 Å, 2 Au at 3.09 Å and 6 La at 3.64 to 3.85 Å", "La2": "1 Rh at 2.66 Å, 2 Au at 3.06 Å and 6 La at 3.62 to 3.83 Å", "La3": "1 Co at 2.99 Å, 1 Rh at 3.06 Å, 2 Au at 3.20 and 3.57 Å and 6 La at 3.62 to 3.85 Å", "Co": "6 La (2 at 2.47 and 4 at 2.99 Å, the nearest two 180° apart) [octahedron, uneven bonds, angles 74 to 106°]", "Rh": "6 La (2 at 2.66 and 4 at 3.06 Å, the nearest two 180° apart) [octahedron, uneven bonds, angles 73 to 107°]", "Au": "8 La at 3.06 to 3.57 Å [cube]"}, "lowest_mixture_of_other_formulas": [{"formula": "La5RhAu2", "space_group": "Pnma", "share_of_atoms": 0.667, "formation_energy_eV_per_atom": -0.709, "structure_is_by_analogy": true}, {"formula": "La4Co", "space_group": "I4_1/amd", "share_of_atoms": 0.278, "formation_energy_eV_per_atom": -0.05, "structure_is_from": "Alexandria"}, {"formula": "LaCo", "space_group": "P6_3/mmc", "share_of_atoms": 0.056, "formation_energy_eV_per_atom": -0.07, "structure_is_from": "our own calculations"}], "energy_above_that_mixture_meV_per_atom": 89}, "notes_on_the_results": {"notes": ["The crystal's relaxation moved far from the starting structure.", "No lower state came from starting with parallel or opposed spins."]}, "run_times": {"relaxation_and_ground_state": ["The learned potential PET-OMat, first guess at the structure, which DFT may not use (12 atoms): 7 s on 4 vCPUs (AMD EPYC).", "Our DFT code, r²SCAN single point, 2 runs (12 atoms): 30 s (90 k-points, light settings) and 3.3 min (24 k-points, spin-polarised) on 4 vCPUs (Intel Xeon).", "Our DFT code, r²SCAN single point, 18 runs: from 13 s to 2.5 min (both of those: 12 atoms, 90 k-points, spin-polarised, light settings) on 16 vCPUs, summing to 13 min.", "Our DFT code, r²SCAN relaxation, 2 runs (12 atoms): 20 s (96 k-points, 6 steps) and 67 s (120 k-points, 12 steps) on 16 vCPUs.", "Our DFT code, r²SCAN single point with band energies (12 atoms, 120 k-points, bands at 204 k-points): 71 s on 16 vCPUs (Intel Xeon).", "Our DFT code, r²SCAN single point with density of states (12 atoms, 48 k-points, 384-point k-mesh for the density of states): 23 s on 16 vCPUs (Intel Xeon).", "Our DFT code, r²SCAN+SOC single point with density of states (12 atoms, 48 k-points, 384-point k-mesh for the density of states): 2.7 min on 16 vCPUs (Intel Xeon).", "Together these used 5.1 vCPU-hours."]}}